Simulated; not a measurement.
{"subject": "Diffusion of one Re adatom on Ag(100)", "series": ["Adatoms on Ag(100), in which the adatom changes", "Re adatoms on metals' fcc (100) faces, in which the substrate's metal changes"], "substrate": "The cell has Ag₈₀ and one adatom, in 11.53 × 11.53 Å at 90°, and is 23.7 Å high. It was cut from the fcc crystal (a = 4.077 Å in r²SCAN+rVV10), with close-packed rows along x, and its lowest 32 atoms are held. The clean slab was relaxed in each semilocal method, also from one random shake, which found nothing lower by over 0.02 eV. No other reconstruction was tried, whatever the real face does.", "method": {"r²SCAN+rVV10": "Plane-wave PAW in the DFT code, with a cutoff of 450 eV (the middle of a smooth one), 3 × 3 k-points centred on Γ, Gaussian smearing of 0.15 eV extrapolated to zero, and a dipole correction. Spin is collinear, with a free moment. Each site and saddle is converged to 0.03 eV/Å on DFT's own forces, and each saddle's DFT curvature along its path is negative or nearly zero, unless a doubt says otherwise. Forces had an SCF tolerance of 1e-6 eV an atom, which is looser than the default. Each energy had the default, and the program's search for lower electronic states.", "PBEsol": "Converged in the same way at its own lattice constant (-0.6%), with a cutoff of 420 eV. Its points began at r²SCAN+rVV10's, and it had no search of its own for other sites or paths.", "RPBE": "Converged in the same way at its own lattice constant (+3.3%), with a cutoff of 420 eV. Its points began at r²SCAN+rVV10's, and it had no search of its own for other sites or paths.", "search": "The learned potential PET-MAD-S v1.6.0 and then PET-OMat-S v1.0.0, corrected to this case's 15 r²SCAN+rVV10 points, proposed the structures. From 4 unlike places it found 1 site and traced 1 path between sites, and 2 exchanges with one surface atom, of which DFT followed the lowest if it came within about 0.6 eV of the hops. Every energy here is DFT's, but which sites a saddle joins, and the stability of each point in other directions, rest on that corrected potential.", "left_out": "The energies have no zero-point or thermal part, and no spin–orbit coupling. The cell is neutral, and the surface has no defects but those named."}, "known_errors": ["Against 87 measured barriers on flat faces, mostly of metals, r²SCAN+rVV10's median error is 26% (0.08 eV), more often too high than too low, which misses our mark of 20%. Between cases that share an adatom or a substrate and differ by over 0.1 eV, it has the right order in 169 of 186 pairs, with a mean error of 47% of the mean difference. The measurements have errors too, and those of different laboratories sometimes differ severalfold. On the 67 that all three have, the median errors are 25% in r²SCAN+rVV10, 26% in PBEsol and 19% in RPBE.", "Against 26 measured adsorption energies of metal atoms, nearly all on metals, r²SCAN+rVV10's median error is 26% (0.53 eV; always guessing the measured median gives 15%), and it binds too strongly in 21. That misses our mark of 10%.", "A harder search from other starts, begun on another potential, was made for 24 random cases of this sort. It changed none of 31 barriers by over 0.03 eV, and 2 more had a value in only one of the searches. Rearranged structures are only met by chance, and it met one over 0.1 eV below the usual search's lowest in 1 of those cases. In one its lowest site was 1.6 eV (20%) higher.", "In 15 random cases on flat metals, two more layers with a finer k-mesh and more vacuum changed barriers by a mean of 0.01 eV (2% of their mean size) and at most 0.03 eV, and adsorption energies by a mean of 0.04 eV (1% or less of their mean size) and at most 0.14 eV. In 1 case the larger cell gave no barrier. In one more the two cells' lowest sites were unlike structures, 2.8 eV apart.", "In 11 random cases on flat metals, a wider cell changed barriers by a mean of 0.01 eV (3% of their mean size) and at most 0.07 eV, and adsorption energies by a mean of 0.04 eV (1% of their mean size) and at most 0.11 eV. In one more the two cells' lowest sites were unlike structures, 1.1 eV apart."], "meanings": "An adsorption energy is from the clean slab and the free atom, and is negative where the atom binds. A barrier for hopping is the highest saddle on the lowest route that was found from the adatom's lowest site to a copy of it, less that site's energy. A structure counts as rearranged, and not as a site, if an atom of the slab has left its place, or if the adatom lies over 2 Å below where it would touch the slab from above (by covalent radii). In an exchange the adatom takes a surface atom's place, and that atom becomes the adatom. Its barrier also counts from the lowest site.", "energies_eV": {"barrier for hopping, in the easiest direction": {"r²SCAN+rVV10": 0.61, "PBEsol": 0.816, "RPBE": 0.57}, "barrier for exchange with a surface atom": {"r²SCAN+rVV10": 0.442, "PBEsol": 0.364, "RPBE": 0.235}, "adsorption energy": {"r²SCAN+rVV10": -2.608, "PBEsol": -2.921, "RPBE": -1.806}}, "agreement_between_methods": ["The barrier for hopping spans 0.246 eV among these 3 methods, or 37% of their mean size.", "The adsorption energy spans 1.115 eV among these 3 methods, or 46% of their mean size.", "Of the easiest hop and exchange, exchange is lower in r²SCAN+rVV10, PBEsol and RPBE.", "They agree on the sign of each energy that more than one of them gives."], "rates_per_second": {"about": "At 25, 100, 250 and 400 °C, for crossing one copy of that saddle from the site that its barrier counts from, by transition-state theory with no tunnelling or recrossing. Every method takes r²SCAN+rVV10's prefactors, which treat the adatom alone, on a held slab, as a quantum harmonic oscillator. The prefactors haven't been checked against measurements, and an error of 0.1 eV in a barrier changes a rate 49-fold at 25 °C and 5.6-fold at 400 °C.", "hopping, in the easiest direction": {"prefactor": "2.0e12, 2.0e12, 2.0e12, 2.0e12 (from vibrations of 2.1, 2.1 and 2.7 THz at the site, and 2.0 and 2.9 THz across the saddle)", "r²SCAN+rVV10": "1.0e2, 1.2e4, 2.7e6, 5.5e7", "PBEsol": "3.3e-2, 1.9e1, 2.8e4, 1.6e6", "RPBE": "4.7e2, 4.1e4, 6.6e6, 1.1e8", "fastest_over_slowest": "1.4e4, 2.1e3, 2.3e2, 69"}, "exchange with a surface atom": {"prefactor": "2.0e12, 2.0e12, 2.0e12, 2.0e12 (assumed to be that for hopping in the easiest direction, so these rates may be tenfold off or more)", "r²SCAN+rVV10": "6.9e4, 2.2e6, 1.1e8, 1.0e9", "PBEsol": "1.4e6, 2.5e7, 6.4e8, 3.8e9", "RPBE": "2.2e8, 1.4e9, 1.1e10, 3.5e10", "fastest_over_slowest": "3.2e3, 6.2e2, 99, 35"}}, "routes_in_r²SCAN+rVV10": {"barrier for hopping, in the easiest direction": "Routes of this height span the whole plane. On the corrected potential one of them has 1 move, of 2.9 Å, and advances by (2.9, 0.0) Å.", "barrier for exchange with a surface atom": "On the corrected potential the Ag atom that is pushed out ends 4.0 Å from where the adatom was."}, "sites_and_saddles_in_r²SCAN+rVV10": {"lowest site": {"place": "a fourfold hollow", "nearest_neighbours_A": "4 Ag at 2.74", "height_over_the_clean_slab's_outermost_atom_A": 1.78, "most_displaced_atom_of_the_slab": "Ag, by 0.07 Å", "adatom's_Bader_charge_e": 0.2, "adatom's_Hirshfeld_moment_muB": 4.28, "cell's_moment_muB": 4.89, "change_in_the_work_function_eV": -0.07, "atoms_around_the_adatom_A": "Re 0.00 0.00 0.00; Ag -1.49 1.48 -1.75; Ag 1.49 1.48 -1.76; Ag -1.49 -1.49 -1.75; Ag 1.49 -1.49 -1.75; Ag 0.00 0.00 -3.79"}, "saddle of the hop": {"energy_over_the_lowest_site_eV": 0.61, "place": "a bridge", "nearest_neighbours_A": "2 Ag at 2.65", "height_over_the_clean_slab's_outermost_atom_A": 2.09, "most_displaced_atom_of_the_slab": "Ag, by 0.12 Å", "adatom's_Bader_charge_e": 0.21, "adatom's_Hirshfeld_moment_muB": 4.66, "cell's_moment_muB": 5.14, "change_in_the_work_function_eV": -0.16, "adatom's_rough_share_of_the_motion_along_the_path": 0.94, "atoms_around_the_adatom_A": "Re 0.00 0.00 0.00; Ag 0.00 -1.55 -2.15; Ag 0.00 1.55 -2.15; Ag 2.85 -1.44 -2.05; Ag -2.85 -1.44 -2.05; Ag -2.85 1.44 -2.06; Ag 2.85 1.44 -2.05"}, "saddle of the exchange": {"energy_over_the_lowest_site_eV": 0.442, "nearest_neighbours_A": "2 Ag at 2.62, 1 Ag at 2.64, 1 Ag at 2.79, 1 Ag at 3.06", "height_over_the_clean_slab's_outermost_atom_A": 1.16, "most_displaced_atom_of_the_slab": "Ag, by 1.41 Å, with its neighbours 2 Ag at 2.63, 1 Re at 2.64, 1 Ag at 2.92, 1 Ag at 2.97 Å", "adatom's_Bader_charge_e": 0.23, "adatom's_Hirshfeld_moment_muB": 3.67, "cell's_moment_muB": 3.93, "change_in_the_work_function_eV": 0.05, "adatom's_rough_share_of_the_motion_along_the_path": 0.37, "atoms_around_the_adatom_A": "Re 0.00 0.00 0.00; Ag 1.98 -1.24 -1.18; Ag -1.25 1.98 -1.18; Ag -1.85 -1.85 -0.28; Ag 1.81 1.81 -1.11; Ag 0.31 0.31 -3.03; Ag 0.38 -2.53 -3.12; Ag -2.53 0.38 -3.12"}, "end of the exchange": {"nearest_neighbours_A": "1 Ag at 2.71, 1 Ag at 2.80, 3 Ag at 2.82, 2 Ag at 2.84, 2 Ag at 2.92", "height_over_the_clean_slab's_outermost_atom_A": -0.09, "most_displaced_atom_of_the_slab": "Ag, by 2.64 Å, with its neighbours 1 Re at 2.71, 2 Ag at 2.75, 1 Ag at 2.80 Å", "place": "in the place of the atom that it pushed out", "adatom's_Bader_charge_e": 0.24, "adatom's_Hirshfeld_moment_muB": 3.0, "cell's_moment_muB": 3.47, "change_in_the_work_function_eV": -0.1, "atoms_around_the_adatom_A": "Re 0.00 0.00 0.00; Ag -1.37 -1.37 1.90; Ag 1.43 1.43 -1.94; Ag -1.45 -1.45 -1.93; Ag -1.47 1.44 -1.93; Ag 1.44 -1.47 -1.93; Ag -0.01 2.84 0.09; Ag 2.84 -0.01 0.09; Ag 0.05 -2.92 0.12; Ag -2.92 0.05 0.12; Ag -0.01 -0.01 -3.96; Ag 2.86 2.86 0.09; Ag 2.90 -2.89 0.10; Ag -2.89 2.90 0.10; Ag -2.90 -2.90 0.13"}}, "clean_surface": {"work_function_eV": {"r²SCAN+rVV10": 4.29, "PBEsol": 4.39, "RPBE": 4.06}, "top_layer's_d_band_centre_from_the_Fermi_level_eV": {"r²SCAN+rVV10": {"Ag": -4.38}}}, "free_atom": {"moment_muB": {"r²SCAN+rVV10": 5.0, "PBEsol": 5.0, "RPBE": 5.0}}, "run_times": ["r²SCAN+rVV10 relaxation of a bulk metal in the DFT code (1 atoms): 8 s on 8 vCPUs (AMD EPYC).", "r²SCAN+rVV10 relaxation of a clean slab (80 atoms): 456 s on 16 vCPUs (AMD EPYC).", "search for sites and paths on the learned potential PET-MAD-S v1.6.0 (81 atoms): 319 s on 8 vCPUs (AMD EPYC).", "r²SCAN+rVV10 single points that steer the search in the DFT code, 4 runs (81 atoms): 15 to 19 s each on one H100.", "search for sites and paths on the learned potential PET-OMat-S v1.0.0, corrected to the DFT points so far, 3 runs (81 atoms): 78 to 152 s each on 8 vCPUs (AMD EPYC, Intel Xeon).", "r²SCAN+rVV10 points that settle a minimum, and its search for lower states, in the DFT code, 2 runs (81 atoms): 38 to 39 s each on one H100.", "r²SCAN+rVV10 points that settle a saddle, and its search for lower states, in the DFT code, 2 runs (81 atoms): 48 to 61 s each on one H100.", "r²SCAN+rVV10 single point of a clean slab, with the search for lower states, in the DFT code (80 atoms): 440 s on 16 vCPUs (AMD EPYC).", "r²SCAN+rVV10 states of a free atom in the DFT code (1 atoms): 34 s on 8 vCPUs (AMD EPYC).", "r²SCAN+rVV10 single points for the adatom's vibrations in the DFT code, 2 runs (81 atoms): 39 to 41 s each on one H100.", "PBEsol relaxation of a bulk metal in the DFT code (1 atoms): 8 s on 8 vCPUs (AMD EPYC).", "PBEsol relaxation of a clean slab, 2 runs (80 atoms): 26 to 237 s each on 16 vCPUs (AMD EPYC).", "PBEsol single point of a clean slab, with the search for lower states, in the DFT code (80 atoms): 247 s on 16 vCPUs (AMD EPYC).", "PBEsol states of a free atom in the DFT code (1 atoms): 11 s on 8 vCPUs (AMD EPYC).", "PBEsol points that settle a minimum, and its search for lower states, in the DFT code (81 atoms): 80 s on one H100.", "PBEsol points that settle a saddle, and its search for lower states, in the DFT code, 2 runs (81 atoms): 41 to 44 s each on one H100.", "RPBE relaxation of a bulk metal in the DFT code (1 atoms): 8 s on 8 vCPUs (AMD EPYC).", "RPBE relaxation of a clean slab, 2 runs (80 atoms): 24 to 261 s each on 16 vCPUs (AMD EPYC).", "RPBE single point of a clean slab, with the search for lower states, in the DFT code (80 atoms): 280 s on 16 vCPUs (AMD EPYC).", "RPBE states of a free atom in the DFT code (1 atoms): 10 s on 8 vCPUs (AMD EPYC).", "RPBE points that settle a minimum, and its search for lower states, in the DFT code (81 atoms): 28 s on one H100.", "RPBE points that settle a saddle, and its search for lower states, in the DFT code, 2 runs (81 atoms): 37 to 41 s each on one H100."]}